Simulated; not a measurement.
{"formula": "SrBi2Ta2O9", "space_group": "I4/mmm", "property": "Seebeck coefficient against doping and temperature", "of": {"carriers": "holes"}, "method": {"name": "Boltzmann equation at a constant relaxation time, on r²SCAN's bands with spin–orbit coupling", "program": "The DFT code and BoltzTraP2 26.3.1", "known_error": "In our only tests with gaps over 1 eV in r²SCAN, on three oxides and TiCoSb, whose gaps reach 2.2 eV, it fell short of all 14 measured coefficients, typically by a third. Our checks add no k-points between the lines that a note describes, so a value can occasionally be off by several times what they show, above all where many bands cross near an edge, as in a supercell."}, "notes": ["Each mass is that of one parabolic band with as many holes and the same conductivity or Seebeck coefficient.", "The values without an axis are for grains of all orientations side by side.", "While one sign of carrier conducts, the coefficient depends on how the relaxation time changes with energy, and not on its length. The second set of values has scattering in proportion to the density of states, which in doped crystals missed measurements by more, nearly always falling short, and sometimes had the wrong sign.", "Doping only moves the Fermi level in the static crystal's bands, which is crude at 10²¹ per cm³. Phonon drag and polarons are left out, and whether the crystal can be so doped or so heated isn't calculated.", "The remaining notes are on the crystal's structure and ground state.", "A real form can lie above another if it is made at high pressure or temperature. DFT can also misrank two forms, as r²SCAN puts rutile above anatase, and hcp Co above bcc.", "With spin–orbit coupling a gap in r²SCAN is usually too narrow, so it needn't be nearer the real one than the gap without."], "caution": "Some of these results are doubtful; see the notes after them.", "structure": {"cell": {"a": 3.905, "c": 24.673}, "sites": [["Sr", "2a", 0, 0, 0], ["Bi", "4e", 0, 0, 0.2005], ["Ta", "4e", 0, 0, 0.4138], ["O", "2b", 0, 0, 0.5], ["O", "4d", 0, 0.5, 0.25], ["O", "4e", 0, 0, 0.3377], ["O", "8g", 0, 0.5, 0.0774]], "relaxed_in": "r²SCAN", "starting_structure": "a calculated one from the Materials Project"}, "values": {"net_doping_per_cm3": [1e+18, 1e+19, 1e+20, 1e+21], "seebeck_coefficient_microvolt_per_K": {"300 K": [741, 543, 350, 175], "600 K": [812, 613, 415, 216], "900 K": [837, 639, 440, 240]}, "seebeck_coefficient_with_scattering_by_density_of_states_microvolt_per_K": {"300 K": [649, 452, 266, 161], "600 K": [812, 614, 418, 238], "900 K": [849, 650, 452, 255]}, "seebeck_coefficient_by_axis_microvolt_per_K": {"a": {"300 K": [753, 555, 361, 180], "600 K": [816, 618, 420, 220], "900 K": [839, 641, 442, 241]}, "c": {"300 K": [645, 447, 254, 91], "600 K": [727, 529, 331, 137], "900 K": [787, 589, 391, 203]}}, "conductivity_over_relaxation_time_1e18_per_ohm_m_s": {"300 K": [0.007, 0.07, 0.68, 6.3], "600 K": [0.0064, 0.064, 0.64, 6.3], "900 K": [0.0063, 0.063, 0.63, 6.2]}, "conductivity_over_relaxation_time_by_axis_1e18_per_ohm_m_s": {"a": {"300 K": [0.0093, 0.093, 0.92, 8.9], "600 K": [0.0091, 0.09, 0.9, 9.0], "900 K": [0.009, 0.09, 0.9, 9.0]}, "c": {"300 K": [0.0024, 0.024, 0.21, 1.2], "600 K": [0.001, 0.01, 0.1, 0.78], "900 K": [0.00073, 0.0073, 0.072, 0.62]}}, "fermi_level_below_the_valence_band_top_eV": {"300 K": [-0.15, -0.09, -0.03, 0.04], "600 K": [-0.36, -0.24, -0.12, 0.01], "900 K": [-0.59, -0.41, -0.23, -0.03]}, "conductivity_mass_in_electron_masses": {"300 K": [4.0, 4.0, 4.1, 4.5], "600 K": [4.4, 4.4, 4.4, 4.5], "900 K": [4.5, 4.5, 4.5, 4.5]}, "seebeck_mass_in_electron_masses": {"300 K": [6.8, 6.8, 7.0, 7.7], "600 K": [5.9, 5.9, 5.8, 5.5], "900 K": [4.8, 4.8, 4.7, 4.5]}, "highest_power_factor_over_relaxation_time_1e10_W_per_m_K2_s": {"300 K": 19, "600 K": 29, "900 K": 36}, "doping_at_that_power_factor_per_cm3": {"300 K": 1e+21, "600 K": 1e+21, "900 K": 1e+21}, "seebeck_coefficient_at_that_power_factor_microvolt_per_K": {"300 K": 175, "600 K": 216, "900 K": 240}, "gap_of_these_bands_eV": 2.27}, "ground_state": {"method": "r²SCAN", "program": "dft", "energy_above_hull_meV_per_atom": 21, "magnetic_order": "none"}, "notes_on_the_results": {"notes": ["The bands have a gap of 2.27 eV, against a gap of 2.70 eV without spin–orbit coupling.", "The sums count the calculated bands' states within 1.2 eV of the band edges, with BoltzTraP2's limit on the Fermi function's argument (fd._FD_XMAX) set to 60. For the second set, our script finds the mean squared velocity at each energy in bins of 0.005 meV, on up to eight randomly shifted k-meshes.", "BoltzTraP2 interpolated the bands from 424 k-points that symmetry leaves distinct, and misses further points near the edges by about 1 meV. The crystal's lattice planes lie up to 12.3 Å apart, so each k-point near a band edge was put on a line of 16 across the zone, at right angles to those planes. As a check, the sums were repeated with lines of half as many, and with a Fourier series that is smoother from one line to the next, each time with other random shifts. That changes the given tables of Seebeck coefficients and conductivities by 3% or less, with a coefficient's size taken as at least 86 μV/K and at most 500.", "The highest power factor is sought among the dopings of 10¹⁷ to 10²¹ per cm³ that give the coefficient the carriers' own sign, and leave the Fermi level within 0.5 eV of the gap. At 300, 600 and 900 K it is still rising at one of those limits.", "The remaining notes are on the crystal's structure and ground state.", "The crystal lies 21 meV per atom above another structure of this formula, a measured one (COD 1525918) in space group Cmc2_1.", "Without spin–orbit coupling, a wide gap in r²SCAN of an oxide of Bi is typically within about 10% of the measured edge of absorption."]}, "run_times": {"this_property": ["r²SCAN+SOC single point with band energies, 5 runs (14 atoms, 49 k-points): from 8 s (bands at 17 k-points) to 73 s (bands at 162 k-points) on 16 vCPUs, summing to 2.6 min.", "BoltzTraP2, band interpolation and Boltzmann transport, 3 runs (14 atoms, 11 bands): from 22 s (235 irreducible k-points) to 32 s (424 irreducible k-points) on 4 vCPUs (Intel Xeon), summing to 81 s.", "Together these used 47 vCPU-minutes."]}}